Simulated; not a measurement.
{"formula": "Ce5Mg8Ge8", "space_group": "C2/m", "property": "a calculation that gave no result", "of": {"calculation": "small strains"}, "method": {"name": "small strains, for the crystal as relaxed in r²SCAN", "program": "The DFT code for the ground state"}, "notes": ["The remaining notes are on the crystal's structure and ground state.", "r²SCAN leaves the 4f electron of trivalent Ce at the Fermi level, which can make an insulator a metal. A partly filled 4f shell has several states in r²SCAN, and a calculation can end in one that is up to 0.1 eV per atom above the lowest.", "r²SCAN can give a metal moments that are too large, or that the real one lacks, and can choose the wrong order."], "caution": "The crystal's structure or ground state is in some doubt; see the notes after the results.", "structure": {"cell": {"a": 16.585, "b": 4.519, "c": 13.287, "beta": 92.21}, "sites": [["Ce", "2a", 0, 0, 0], ["Ce", "4i", 0.3956, 0, 0.25], ["Ce", "4i", 0.4051, 0, 0.5651], ["Mg", "4i", 0.0744, 0, 0.2504], ["Mg", "4i", 0.1998, 0, 0.568], ["Mg", "4i", 0.2839, 0, 0.7711], ["Mg", "4i", 0.3193, 0, 0.9958], ["Ge", "4i", 0.0361, 0, 0.5881], ["Ge", "4i", 0.1617, 0, 0.8915], ["Ge", "4i", 0.2242, 0, 0.3633], ["Ge", "4i", 0.438, 0, 0.8492]], "relaxed_in": "r²SCAN", "starting_structure": "a calculated one from the Materials Project"}, "ground_state": {"method": "r²SCAN", "program": "dft", "energy_above_hull_meV_per_atom": 2, "magnetic_order": "ferromagnetic", "kind_of_order_is_decided_in_this_method": false}, "notes_on_the_results": {"notes": ["A strained cell's electrons did not reach self-consistency.", "The remaining notes are on the crystal's structure and ground state.", "The magnetic order is undecided, since the lowest states are too close to rank with confidence."]}, "run_times": {"this_calculation": ["r²SCAN relaxation in a fixed cell for the elastic constants, with its SCF unconverged, 6 runs (21 atoms, 400 k-points, spin-polarised): 20 to 63 min each on 16 vCPUs, summing to 3.3 h.", "r²SCAN relaxation in a fixed cell for the elastic constants, 2 runs (21 atoms, 400 k-points, spin-polarised, 5 steps): 46 to 57 min each on 16 vCPUs (AMD EPYC).", "Together these used 80 vCPU-hours."]}}